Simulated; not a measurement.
{"molecule": "Ni(PF3)2", "what": "The cross section and rate for the ionisation of bis(trifluorophosphine)nickel by electrons, with its polarisability, in the gas", "formula": "F6NiP2", "ligands": {"PF3": "trifluorophosphine"}, "about": "Each species is calculated as one molecule in vacuum, in its lowest form found. Molecules are chosen to fill series, and some have never been made.", "series": ["The ions of M(PF3)2, in the gas", "The ions of Ni(CO)₂₋ₙ(PF3)ₙ, in the gas", "The ions of Ni(PF3)ₙ, in the gas"], "method": {"structure": "The lowest form found of the neutral, a singlet, from starts that the learned potential OrbMol-v2 proposed. It was relaxed in ωB97X-D3(BJ), in PySCF.", "cross_section": "The binary-encounter-Bethe (BEB) model of Kim and Rudd (Phys. Rev. A 50, 3954), a formula with no fitted constant, on the binding and kinetic energies of Hartree–Fock orbitals from PySCF 2.15.1. Those are in def2-TZVP. The level with the largest share (74%) of the orbital that ωB97X-D3(BJ)'s ion lacks is moved to ωB97M-V's vertical ionisation energy, as is any that lies above that, and the others keep Hartree–Fock's energies, which are often too deep. The rates depend strongly on those levels, so they're rougher than the peak. It's the total over all the ions that a collision gives, but leaves out excitation followed by autoionisation. Orbitals of like energies are listed together. Atoms beyond Ne have that basis uncontracted, and SBKJC core potentials, after Huo and Kim (Chem. Phys. Lett. 319, 576). Ionisation from those cores is left out.", "on_G₀W₀'s_levels": "The same sum, on ωB97X-D3(BJ)'s orbitals in that basis, with their binding energies from PySCF's G₀W₀ (density-fitted, by analytic continuation), and with no level moved. Each estimates a band of the photoelectron spectrum, without spin–orbit coupling, though beyond about 20 eV a real band often breaks up into satellites. Levels that DFT puts deeper than 40 eV only keep DFT's energies, and are marked so. A level's make-up is Löwdin's, in the free atoms' orbitals.", "dipole_and_polarisability": "ωB97M-V without its VV10 term, in PySCF, with all electrons in x2c-TZVPPall and diffuse functions. The polarisability is the electronic part alone, from the dipole in small static fields."}, "checks_against_measurements": ["On 1 measured peak cross section of a transition metal's compound, BEB on Hartree–Fock's levels is off by 0.30 Å² (2.0%), but that is too few to judge. BEB on G₀W₀'s levels is off by 9.7%.", "The rates, and the cross sections away from the peak, aren't checked.", "On 23 measured first photoelectron bands of transition metals' compounds (mostly closed shells), G₀W₀ is off by a mean of 0.25 eV (2.6%) and at most 0.7 eV, which passes the limit of 5% that was set beforehand. Their deeper levels aren't checked.", "On 16 measured polarisabilities (of hydrides, halides, three metallocenes and OsO4), ωB97M-V is off by a mean of 0.31 Å³ (3.6%), which passes the limit of 6% that was set beforehand, as do its trends. It had no case like this one, so this counts as unchecked."], "doubts": ["Some of these results are doubtful; see the notes after them."], "vertical_ionisation_energy_eV": {"ωB97M-V": 8.1, "PBE0-D3(BJ)": 8.09, "r²SCAN-D4": 8.5, "B2GP-PLYP-D3(BJ)": 9.52}, "Hartree–Fock_orbitals_[binding_eV,kinetic_eV,electrons]": [[9.9, 161.0, 2], [10.2, 153.5, 2], [11.2, 204.2, 4, "moved to the ionisation energy"], [11.6, 219.2, 2], [14.3, 90.0, 2], [15.3, 67.5, 2], [18.3, 90.2, 6], [18.6, 88.5, 6], [19.8, 81.8, 8], [21.1, 68.5, 4], [21.7, 75.2, 8], [25.2, 63.2, 4], [44.7, 104.7, 8], [46.1, 92.8, 4], [84.3, 125.1, 6], [130.0, 66.0, 2], [716.9, 1013.4, 12]], "BEB_cross_section_Å²": {"10 eV": 0.196, "12 eV": 0.558, "15 eV": 1.15, "20 eV": 2.36, "30 eV": 6.06, "50 eV": 10.5, "70 eV": 12.6, "100 eV": 13.7, "200 eV": 13.0, "500 eV": 8.96, "1000 eV": 5.82}, "its_peak": {"eV": 122, "Å²": 13.8}, "BEB_rate_coefficient_for_Maxwellian_electrons_m³_per_s": {"kT = 2 eV": {"value": 2.8e-16, "with_the_methods'_highest_and_lowest_ionisation_energies": [1.7e-16, 2.8e-16]}, "kT = 3 eV": {"value": 1.8e-15, "with_the_methods'_highest_and_lowest_ionisation_energies": [1.3e-15, 1.8e-15]}, "kT = 5 eV": {"value": 1.1e-14, "with_the_methods'_highest_and_lowest_ionisation_energies": [9.1e-15, 1.1e-14]}, "kT = 10 eV": {"value": 6.3e-14, "with_the_methods'_highest_and_lowest_ionisation_energies": [5.8e-14, 6.3e-14]}}, "on_G₀W₀'s_levels": {"G₀W₀_levels_[binding_eV,kinetic_eV,electrons,make-up]": [[8.1, 198.3, 2, "84% Ni 3d"], [8.2, 219.2, 2, "96% Ni 3d"], [8.3, 167.6, 2, "68% Ni 3d"], [8.6, 193.6, 4, "86% Ni 3d"], [12.7, 84.0, 2, "33% F 2p, 23% P 3s"], [13.9, 71.6, 2, "43% F 2p"], [15.8, 92.9, 4, "100% F 2p"], [16.2, 89.3, 8, "97% F 2p"], [17.4, 81.9, 8, "98% F 2p"], [18.6, 63.2, 4, "73% F 2p"], [19.4, 76.0, 8, "83% F 2p"], [22.5, 63.0, 4, "57% F 2p, 25% P 3s"], [38.2, 105.4, 8, "88% F 2s"], [39.7, 90.2, 4, "75% F 2s"], [72.6, 125.0, 6, "100% Ni 3p", "DFT's"], [113.4, 65.8, 2, "98% Ni 3s", "DFT's"], [675.0, 1012.8, 12, "100% F 1s", "DFT's"]], "BEB_cross_section_Å²": {"10 eV": 0.414, "12 eV": 0.918, "15 eV": 1.71, "20 eV": 3.76, "30 eV": 8.41, "50 eV": 13.4, "70 eV": 15.6, "100 eV": 16.7, "200 eV": 15.5, "500 eV": 10.5, "1000 eV": 6.77}, "its_peak": {"eV": 113, "Å²": 16.7}, "BEB_rate_coefficient_for_Maxwellian_electrons_m³_per_s": {"kT = 2 eV": 4.7e-16, "kT = 3 eV": 2.9e-15, "kT = 5 eV": 1.6e-14, "kT = 10 eV": 8.7e-14}, "agreement": "Its first level, at 8.08 eV, is within 1% of ωB97M-V's vertical ionisation energy without its spin–orbit shift. Its peak is 21% above that on Hartree–Fock's levels, and its rate at kT = 3 eV is 58% above theirs."}, "in_ωB97M-V": {"dipole_moment_D": 1.98, "mean_polarisability_Å³": 11.7}, "atoms_in_ωB97X-D3(BJ)_Å": "Ni 0.000 0.000 0.000; F 1.407 -1.379 -2.366; P 1.112 0.019 -1.725; F 0.770 0.781 -3.058; F 2.589 0.519 -1.581; F 1.805 -0.795 2.360; P 0.379 -1.007 1.747; F -0.431 -0.900 3.091; F 0.404 -2.571 1.652", "notes_on_the_results": {"doubts": ["The double hybrid lies 1.01 eV outside the other functionals' range for the vertical ionisation energy. Either side may be wrong, as where one determinant describes a species badly."]}, "run_times": ["ωB97X-D3(BJ) relaxations of a neutral species, with its vibrations, and its single points in four functionals and with spin–orbit coupling, and its ions at that structure, its Hartree–Fock orbitals and its dipole in small fields, in PySCF (9 atoms): 1,354 s on 8 vCPUs (AMD EPYC).", "ωB97X-D3(BJ) single points of a neutral and its cation, with the neutral's Hartree–Fock orbitals and G0W0 levels, in PySCF (9 atoms): 166 s on 8 vCPUs (Intel Xeon)."]}